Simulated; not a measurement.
{"formula": "Zn4SeS3", "space_group": "R3m", "property": "point defect", "of": {"defect": "interstitial S"}, "method": {"name": "r²SCAN supercell at one k-point, searched from several starting structures in PBEsol, corrected for its size, and set against HSE06's band edges", "program": "VASP 6.6.1, with our DFT code for the band edges and the permittivity, and pydefect 0.10.1 for the correction", "known_error": "This sort of defect wasn't checked systematically, but donors' levels deeper than 0.1 eV were 0.4 eV from measured ones on average, and anion vacancies' 0.6 eV; formation energies were 0.5 eV off for Schottky and Frenkel pairs, nearly all in halides, and a like calculation of neutral oxygen vacancies was 0.8 eV off."}, "notes": ["The remaining notes are on the crystal's structure and ground state.", "The gap in r²SCAN is typically 20 to 30% too narrow, by our tests."], "caution": "Some of these results are doubtful; see the notes after them.", "values": {"host_band_gap_eV": 2.72, "stable_charges": [1, 0, -2], "transition_levels": [{"charges": "+1/0", "above_valence_band_eV": 0.19, "below_conduction_band_eV": 2.53}, {"charges": "0/-2", "above_valence_band_eV": 2.71, "below_conduction_band_eV": 0.01}], "formation_energy_with_fermi_level_at_valence_band_top_eV": {"+2": 2.53, "+1": 2.3, "0": 2.49, "-2": 7.91}, "formation_energy_with_fermi_level_in_mid_gap_eV": 2.49, "growth_for_these_energies": {"favours_the_defect": "most", "chemical_potentials_from_elements_at_0_K_eV": {"S": -0.26}, "in_equilibrium_with": ["the phases into which the crystal would decompose, in its place", "elemental Se", "solid ZnS from the Materials Project"]}, "opposite_growth": {"chemical_potentials_from_elements_at_0_K_eV": {"S": -1.96}, "in_equilibrium_with": ["the phases into which the crystal would decompose, in its place", "elemental Zn", "solid ZnSe from the Materials Project"], "adds_to_formation_energy_eV": 1.7}, "unpaired_electrons": {"+1": 1, "0": 0, "-2": 0}, "capture_of_a_carrier": {"charge_before": 1, "captures": "electron", "zero_phonon_line_eV": 2.53, "relaxation_energy_eV": 0.34, "mean_phonon_energy_meV": 33, "huang_rhys_factor": 10.4, "classical_barrier_to_nonradiative_capture_eV": 3.48, "emission_peak_if_radiative_eV": 2.19, "emission_width_at_300_K_eV": 0.33}}, "structure": {"cell": {"a": 3.859, "c": 37.837}, "sites": [["Zn", "3a", 0, 0, 0], ["Zn", "3a", 0, 0, 0.2445], ["Zn", "3a", 0, 0, 0.4963], ["Zn", "3a", 0, 0, 0.748], ["Se", "3a", 0, 0, 0.3092], ["S", "3a", 0, 0, 0.0615], ["S", "3a", 0, 0, 0.558], ["S", "3a", 0, 0, 0.8097]], "relaxed_in": "r²SCAN", "starting_structure": "a calculated one from the Alexandria database"}, "ground_state": {"method": "r²SCAN", "program": "our DFT code", "energy_above_hull_meV_per_atom": 10, "magnetic_order": "none"}, "notes_on_the_results": {"notes": ["Charges from +2 to −2 were calculated, in a supercell of 56 atoms whose images lie 10.2 Å apart. There, at one mean-value k-point, away from Γ, VASP relaxed 17 defect structures with PBEsol, and then, with r²SCAN, the best at each charge that the defect held. A relaxation stops, often at its first step in the second functional, once it is predicted to gain under 4 meV more in the first or 8 meV in the second, and that gain is counted. One that runs out of steps may have up to 50 meV left. The size correction (after Kumagai and Oba) uses a static permittivity of 8.8.", "Aligned by the mean electrostatic potential, HSE06's valence-band top lies 0.37 eV below r²SCAN's, and its conduction-band bottom 0.21 eV above r²SCAN's, whose gap is 2.14 eV with the supercell's settings. Unless it is said below, a deep level stays put while those edges move, so its depth changes by that edge's shift.", "The level (0/−2) takes more than one electron at once (negative U), and there the charge −1 lies 0.72 eV higher with its hole self-trapped (and its self-interaction taken out).", "At a charge of −2, it has 4 Zn at 2.23 to 2.41 Å. At a charge of 0, it has 1 S at 2.03 Å and 2 Zn at 2.27 to 2.32 Å, and one S atom has moved 1.0 Å away from it. At a charge of +1, with one unpaired electron and 57% of the atoms' spin on two S, it has 1 S at 1.98 Å and 1 Zn at 2.32 Å, and one S atom has moved 0.9 Å away from it.", "At a charge of +2 it or the atoms near it can rearrange, but the best such structure that was found misses being stable by 0.23 eV where it comes nearest: it has 1 Se at 2.12 Å and 2 Zn at 2.43 to 2.48 Å.", "These energies put the crystal 10 meV per atom above its competing phases of other formulas, which is within the functional's error, so it is taken as level with them, which narrows the chemical potentials' range or fixes them. From its element at 0 K, whatever else that would form, it costs 0.26 eV less.", "At a charge of +1 the defect can capture an electron from the conduction-band bottom, which frees 2.53 eV. The atoms then move, by 2.6 amu^½ Å in mass-weighted distance, and give 0.34 eV to phonons, so the emission peaks at 2.19 eV. Of that relaxation, 0.11 eV is the correction for the cell's size, mostly for the ions' polarisation beyond it. The motion and its forces are only those within the cell. By the forces that set off that motion, the phonons' mean energy is 33 meV, and so the Huang–Rhys factor is 10. That makes the band 0.25 eV wide at half its height in the cold, and 0.33 eV at 300 K. The two states' parabolas cross 3.5 eV up, which is the classical barrier to capture without light. Any error in HSE06's gap passes into these energies. Stiff modes rule the phonons' mean energy, so the Huang–Rhys factor is a lower bound. In our tests in GaN, this method's emission peaks were 0.15 to 0.9 eV too low.", "That near the conduction-band bottom, and at so high a charge, (0/−2) may not lie in the gap at all, given the error of the correction for the cell's size.", "With the Fermi level at the valence-band top, the formation energy is 5.92 eV at a charge of −1. By these runs that charge is never stable.", "The level (+1/0) lies inside r²SCAN's own valence band, and would leave the gap if it moved with that edge to HSE06's. The level (0/−2) lies inside r²SCAN's own conduction band, and would leave the gap if it moved with that edge to HSE06's. Each charge's spin was chosen in PBEsol, at a k-point that splits degenerate levels, so a higher one may be the true one. Only its likeliest places were calculated, so a lower one may have been missed. Only the nearest neighbours are listed, so longer bonds may be left out. HSE06 often makes so wide a gap too narrow, by a few tenths of an eV or, in the widest, by over 2 eV, so levels may lie further from one edge or both than is given, and one just inside the true gap may be missed. The edges' error also passes into the formation energies of charged states, and of those with a shallow or localised carrier."]}, "run_times": {"this_property": ["Our DFT code, r²SCAN single point (8 atoms, 100 k-points): 6 s on 4 vCPUs (AMD EPYC).", "Our DFT code, HSE06 single point (8 atoms, 100 k-points): 10 min on 16 vCPUs (AMD EPYC).", "Our DFT code, r²SCAN single point with band energies (8 atoms, 128 k-points, bands at 4 k-points): 7 s on 4 vCPUs (Intel Xeon 6975P-C).", "Our DFT code, r²SCAN DFPT Γ-point phonons, permittivity and Born charges with their ground state (8 atoms, 98 k-points, 392-point k-mesh for the density and further k-points of its own for the field's response): 34 s on 16 vCPUs (AMD EPYC).", "pydefect, finite-size charge corrections, 23 runs: 2 to 4 s each on 4 vCPUs (AMD EPYC), summing to 63 s.", "Its runs, timed or not, include those on the perfect crystal, and any on an element, but not those behind its hull of competing phases."]}}